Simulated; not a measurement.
{"formula": "ScZrSi", "space_group": "P4/nmm", "property": "relaxed structure and formation energy", "method": {"name": "r²SCAN", "program": "dft", "known_error": "On alloys and other crystals with few anions or none in our tests, it missed measured formation enthalpies by 0.05 eV per atom and volumes by 1.5% on average. Its competing phases and elements may have used any of our builds. Put on one zero, their energies agreed within 0.13 meV per atom in nine of ten, but about one magnetic run in fifty ended in another state."}, "notes": ["A learned potential took the relaxation's first steps, and DFT finished it. No distortion of lower symmetry was looked for, except any that an order of spins or orbitals brings, so the crystal may be unstable against one.", "The hull is built from a list of measured and predicted phases of these elements, in the same method. Most of those were relaxed by a learned potential and then loosely by DFT, which in a few left the potential's cell as it was.", "In our tests the cohesive energies of 22 transition metals missed by 0.4 eV per atom on average, and a compound carries its elements' errors in proportion.", "The states at the Fermi level are averaged over about 0.1 eV.", "The formation energy is relative to hcp Sc (ferromagnetic in r²SCAN, unlike the real metal; the moments lower that metal by about 40 meV per Sc atom), ω-Zr (lower in r²SCAN than its usual form) and diamond Si.", "Our list of phases has no other structure of this formula, so none was compared."], "structure": {"origin_choice": 2, "cell": {"a": 4.06, "c": 7.462}, "sites": [["Sc", "2c", 0.25, 0.25, 0.3502], ["Zr", "2a", 0.75, 0.25, 0], ["Si", "2c", 0.25, 0.25, 0.7269]], "relaxed_in": "r²SCAN", "before_relaxation": {"source": "a calculated one from the Alexandria database", "space_group": "P4/nmm", "origin_choice": 2, "cell": {"a": 4.056, "c": 7.475}, "sites": [["Sc", "2c", 0.25, 0.25, 0.3517], ["Zr", "2a", 0.75, 0.25, 0], ["Si", "2c", 0.25, 0.25, 0.7263]]}}, "values": {"formation_energy_eV_per_atom": -0.664, "energy_above_hull_meV_per_atom": 109, "cohesive_energy_eV_per_atom": 5.46, "band_gap_eV": 0.0, "states_at_fermi_level_per_eV_per_atom": 0.64, "unenhanced_sommerfeld_coefficient_mJ_per_K2_per_mol_of_atoms": 1.51, "density_g_per_cm3": 4.43, "volume_Å3_per_atom": 20.5, "magnetic_order": "none", "dimensions_of_bonding": 3, "is_polar": false, "nearest_neighbours_Å": {"Sc–Si": 2.81, "Zr–Zr": 2.87}, "neighbours": {"Sc": "5 Si (1 at 2.81 and 4 at 2.93 Å), 4 Zr at 3.31 Å and 4 Sc at 3.64 Å", "Zr": "4 Zr at 2.87 Å, 4 Si at 2.88 Å and 4 Sc at 3.31 Å [distorted cuboctahedron]", "Si": "5 Sc (1 at 2.81 and 4 at 2.93 Å) and 4 Zr at 2.88 Å"}, "lowest_mixture_of_other_formulas": [{"formula": "Zr2Si", "space_group": "I4/mcm", "share_of_atoms": 0.5, "formation_energy_eV_per_atom": -0.827, "structure_is_from": "the Materials Project"}, {"formula": "Sc5Si3", "space_group": "P6_3/mcm", "share_of_atoms": 0.444, "formation_energy_eV_per_atom": -0.81, "structure_is_from": "the Materials Project"}, {"formula": "Sc", "share_of_atoms": 0.056}], "energy_above_that_mixture_meV_per_atom": 109}, "notes_on_the_results": {"notes": ["No lower state came from starting with parallel or opposed spins. The first, coarse run had moments, which died in the relaxation."]}, "run_times": {"relaxation_and_ground_state": ["The learned potential PET-MAD, first guess at the structure, which DFT may not use (6 atoms): 12 s on 4 vCPUs (AMD EPYC).", "r²SCAN single point, 12 runs: from 9 s (6 atoms, 64 k-points, spin-polarised) to 40 s (12 atoms, 196 k-points, spin-polarised, light settings) on 4 vCPUs (Intel Xeon), summing to 3.7 min.", "r²SCAN single point, 2 runs (12 atoms, spin-polarised, light settings): 12 s (200 k-points) and 28 s (250 k-points) on 16 vCPUs (Intel Xeon).", "r²SCAN relaxation, 2 runs (6 atoms, 294 k-points, spin-polarised, 5 steps): 9 to 11 s each on 16 vCPUs (Intel Xeon).", "r²SCAN single point with band energies (6 atoms, 384 k-points, bands at 160 k-points): 16 s on 4 vCPUs (Intel Xeon).", "Together these used 33 vCPU-minutes."]}}